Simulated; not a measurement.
{"formula": "CsEuHgSe3", "space_group": "Cmcm", "property": "magnetic ground state among collinear orders", "method": {"name": "r²SCAN+rVV10", "program": "dft", "known_error": "On compounds whose moments are Eu's in our tests, it told rightly whether a magnet has a net moment or is an antiferromagnet in 40 of 65, gave a net moment to 25 of the 51 antiferromagnets, and gave moments to all 6 that have no magnetic order. Its competing phases and elements may have used any of our builds. Put on one zero, their energies agreed within 0.13 meV per atom in nine of ten, but about one magnetic run in fifty ended in another state."}, "notes": ["The moments are spins alone, and a site's is that within a sphere whose radius is about 0.4 of its atom's shortest bond.", "A label such as Se1 counts that element's sites, in the structure's order.", "The values with spin–orbit coupling rest on a further run, with no atom moved and the spins started along c. All the others leave it out.", "r²SCAN puts Eu's filled 4f levels too high, which narrows the gap of a compound of divalent Eu or closes it, and its volume can be 5% too small."], "caution": "Some of these results are doubtful; see the notes after them.", "values": {"magnetic_order": "antiferromagnetic", "kind_of_order_is_decided_in_this_method": false, "net_moment_μB_per_formula_unit": 0.0, "site_moments_μB": {"Eu": [6.45, -6.45], "Se1": [0.09, -0.09], "Se2": [0.13, -0.13]}, "with_spin_orbit": {"sizes_of_spin_moments_μB": {"Eu": 6.42}}, "without_it_on_the_same_k_points": {"sizes_of_spin_moments_μB": {"Eu": 6.45}}, "list_of_orders": [{"order": "the ground state's order (spins opposed in none of the Eu–Eu pairs at 4.33 Å, none at 5.62 Å and all at 8.14 Å)", "energy_meV_per_magnetic_atom": -0.5}, {"order": "parallel spins", "energy_meV_per_magnetic_atom": 0}, {"order": "spins opposed in none of the Eu–Eu pairs at 4.33 Å, half at 5.62 Å and all at 8.14 Å", "energy_meV_per_magnetic_atom": 3.5}, {"order": "spins opposed in none of the Eu–Eu pairs at 4.33 Å, half at 5.62 Å and none at 8.14 Å", "energy_meV_per_magnetic_atom": 3.7}, {"order": "spins opposed in none of the Eu–Eu pairs at 4.33 Å, all at 5.62 Å and all at 8.14 Å", "energy_meV_per_magnetic_atom": 7.5}]}, "structure": {"cell": {"a": 4.33, "b": 15.703, "c": 11.246}, "sites": [["Cs", "4c", 0, 0.2572, 0.25], ["Eu", "4a", 0, 0, 0], ["Hg", "4c", 0, 0.5469, 0.25], ["Se", "4c", 0, 0.9391, 0.25], ["Se", "8f", 0, 0.3752, 0.5455]], "relaxed_in": "r²SCAN+rVV10", "starting_structure": "a calculated one, made by putting other elements into a structure from the Materials Project or the Crystallography Open Database and relaxing it with the learned potential PET-OMat"}, "ground_state": {"method": "r²SCAN+rVV10", "program": "dft", "energy_above_hull_meV_per_atom": 22}, "notes_on_the_results": {"notes": ["By their coarse meshes of k-points, the list's energies can be several meV off.", "The magnetic order is undecided, since the lowest states are too close to rank with confidence. One of them has a net moment of 6.0 μB per formula unit, and the values are for another. Spins are parallel out to 7.10 Å, and opposed in all of the Eu–Eu pairs at 8.14 Å and in none at 8.66 Å. The spins form alternating (010) layers, 7.9 Å apart. The pairs that Se bridges at over 140° are Eu–Se–Eu at 5.62 Å (142°), all parallel.", "This is the lowest state found from ten collinear starts. The list's distances and energies, per Eu, are from rougher runs with fewer k-points, on the structure relaxed from parallel spins. With the full k-points, and relaxed only where that promised a gain, this state lies 1.0 meV per Eu below parallel spins. Relaxing this order promised next to no gain, so its structure is the one to which the parallel start relaxed. The list leaves out further states, from +8.0 up.", "r²SCAN+rVV10 can choose the wrong magnetic order in a metal."]}}